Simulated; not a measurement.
{"title": "On bare wurtzite ZnO(10-10), one Zn atom takes 2 Me₂amd", "sort": "removal by an acid", "process": "A model of a step in thermal atomic layer etching. Materials and reagents are varied systematically, so this pair needn't be a known or workable etch.", "surface": "bare wurtzite ZnO(10-10). The reacting atom is one of the top Zn atoms, chosen for its low coordination. It starts with 3 O as neighbours.", "notation": "Each energy is that of its equation's right side less the left, so it's negative where energy is released. What isn't in square brackets is a gas. Me₂amd is N,N'-dimethylacetamidinate.", "series": [{"series": "On oxides, a metal atom takes 2 Me₂amd", "what_changes": "the surface", "here": "bare wurtzite ZnO(10-10)"}, {"series": "On bare wurtzite ZnO(10-10), one Zn atom takes 2 of an anionic ligand", "what_changes": "the ligand", "here": "Me₂amd"}, {"series": "On bare wurtzite ZnO(10-10), one Zn atom takes one Me₂amd after another", "what_changes": "their number", "here": 2}, {"series": "On oxides, a metal atom takes as many Me₂amd as its valence", "what_changes": "the surface", "here": "bare wurtzite ZnO(10-10)"}], "method": {"slab": "The slab was cut from the bulk crystal, with 4 bilayers, of which the lowest 2 are held. Its back is bare and relaxed. For this record DFT relaxed all but the 64 held atoms of the slab's 128 (Zn₆₄O₆₄), in a periodic cell of 12.23 by 12.23 Å at 116° (1.34 nm²) that is 30 Å high.", "dft": "Plane-wave PAW DFT in our DFT code, with a cutoff of 570 eV (around which the plane waves fade out), the Γ point alone, Gaussian smearing of 0.02 eV and a dipole correction. Each gas is one molecule in a box, at the same cutoff. Structures were converged on r²SCAN+rVV10's own forces, to 0.03 eV/Å unless a doubt says otherwise, by our optimiser, in which a learned potential only chooses the next point. Each energy is then a single point with a search for lower electronic states, magnetic ones included. The values in HSE06-D3(BJ), rev-vdW-DF2, RPBE and ωB97M-V are such single points on r²SCAN+rVV10's structures, and not those methods' own minima or saddles. RPBE has no dispersion term, so can put a state that dispersion binds, as it does a large adsorbed molecule, far too high.", "search": "Each changed surface was searched with the potential PET-MAD-S 1.6, learned from r²SCAN without spin, with D3(BJ) added, in 432 to 480 relaxations from random starts, short hot dynamics, ligands placed anew, hops of anions and hops of protons. Only forms in which every ligand is whole and bonded to the reacting atom, and no other metal atom has moved by over 1.6 Å, were counted. Those counts include a deeper search, from new starts and with more moves of anions, for the surface with 1 Me₂amd on its Zn atom and 1 H on its O atoms, the surface with 2 Me₂amd on its Zn atom and 2 H on its O atoms and the surface without its Zn atom and with 2 H in its place. The vacancy was also searched without the limit on moves, which gained 0.1 eV at most. Molecules' shapes and spins were searched with the learned potential OrbMol-v2. DFT relaxed the lowest one or few of each, and its own lowest is given. A lower form may exist.", "crystal": "The bulk crystal is ZnO in the space group P6_3mc, relaxed in r²SCAN+rVV10, with a 7×7×4 mesh of k-points."}, "known_errors": ["This sort missed our check against whether acetylacetone etches oxide powders continuously, a little or not at all, which tests only an order. Over 9 cases, the energy of an atom's whole removal from one flat face in r²SCAN+rVV10 put 7 of 20 like pairs (35%) in the measured order, where the mark was 75% and chance gives 50%. So these energies alone don't tell which oxides an acid etches. No other acid was tested. Split afterwards, 4 of 6 pairs of one valence were right, but only 3 of the other 14. The likely reason is that these energies lack the entropy of the gas that is used up, and so favour a metal that takes more ligands.", "A search with twice the effort and another seed led DFT to a form of one of the changed surfaces over 0.1 eV lower in 11 of 46 repeated cases (by up to 1.33 eV). Those repeats were made without any deeper search. On halides, slabs with 1.5 to 2.1 times the atoms changed 12 cases' energies by 0.076 eV on average (2.1% of their mean size), and by at most 0.22. VASP, on the same structures and where it found the same total moments, changed 26 cases' energies by 0.035 eV on average (1.3% of their mean size), and by at most 0.18. A finer k-mesh changed 24 cases' energies by 0.007 eV on average (0.2% of their mean size), and by at most 0.08.", "With two or more ligands on the atom, one search alone can miss a far lower form. ", "Molecules and crystals passed our check of the changes between like cases, against measured or tabulated enthalpies, which include the vibrations that these energies lack. r²SCAN+rVV10's mean errors, with their shares of the enthalpies' mean size, were 0.17 eV (5%) for 19 sublimations of halides, 0.10 eV (9%) for 13 gaseous dimers and adducts, 0.31 eV (33%) for 9 gas reactions that each exchange two to four F for Cl (half of it from InF₃ alone) and 0.33 eV (35%) for 4 reactions that form gaseous acetylacetonates. In the first two groups its values mostly lie above the enthalpies. On r²SCAN+rVV10's structures the four shares were 4, 8, 50 and 52% in HSE06-D3(BJ); 11, 10, 39 and 46% in rev-vdW-DF2; 43, 42, 41 and 53% in RPBE; 4, 5, 35 and 24% in ωB97M-V.", "Energies are electronic ones, extrapolated to no smearing, with no zero-point, thermal or entropy terms and no spin–orbit coupling. They hold for this slab and coverage, and the slab's size wasn't varied for this case.", "These are differences between minima. No barrier was calculated, nor any decomposition of the ligands, and each gas is the one written molecule, though some would condense or form larger ones."], "doubts": ["Some of these results are doubtful; see the notes after them."], "values": [{"quantity": "energy to take up the last ligand from its acid", "definition": "[the surface with 1 Me₂amd on its Zn atom and 1 H on its O atoms] + H(Me₂amd) → [the surface with 2 Me₂amd on its Zn atom and 2 H on its O atoms]", "eV": {"r²SCAN+rVV10": -1.66, "HSE06-D3(BJ)": -1.65, "rev-vdW-DF2": -1.45, "RPBE": -0.45}, "agreement": "The 3 methods with dispersion agree on the sign, and span 0.21 eV, or 13% of r²SCAN+rVV10's value. RPBE, without dispersion, has the same sign as r²SCAN+rVV10."}, {"quantity": "energy for the atom to leave with its ligands", "definition": "[the surface with 2 Me₂amd on its Zn atom and 2 H on its O atoms] → [the surface without its Zn atom and with 2 H in its place] + Zn(Me₂amd)₂", "eV": {"r²SCAN+rVV10": 4.2, "HSE06-D3(BJ)": 4.15, "rev-vdW-DF2": 3.62, "RPBE": 1.45, "ωB97M-V": 4.27}, "agreement": "The 4 methods with dispersion agree on the sign, and span 0.65 eV, or 15% of r²SCAN+rVV10's value. RPBE, without dispersion, has the same sign as r²SCAN+rVV10."}, {"quantity": "energy of the whole removal from this site", "definition": "[the starting surface] + 2 H(Me₂amd) → [the surface without its Zn atom and with 2 H in its place] + Zn(Me₂amd)₂", "eV": {"r²SCAN+rVV10": 0.13, "HSE06-D3(BJ)": 0.15, "rev-vdW-DF2": 0.04, "RPBE": -0.06, "ωB97M-V": 0.1}, "agreement": "The 4 methods with dispersion agree on the sign, and span 0.11 eV, or 85% of r²SCAN+rVV10's value. RPBE, without dispersion, has the opposite sign to r²SCAN+rVV10."}, {"quantity": "energy of the whole removal from the bulk crystal", "definition": "[one Zn atom's share of the bulk crystal] + 2 H(Me₂amd) → Zn(Me₂amd)₂ + H₂O", "eV": {"r²SCAN+rVV10": 1.37, "HSE06-D3(BJ)": 1.3, "rev-vdW-DF2": 1.14, "RPBE": 0.7, "ωB97M-V": 1.36}, "agreement": "The 4 methods with dispersion agree on the sign, and span 0.23 eV, or 17% of r²SCAN+rVV10's value. RPBE, without dispersion, has the same sign as r²SCAN+rVV10."}], "notes": ["In the search for the surface with 2 Me₂amd on its Zn atom and 2 H on its O atoms, the learned potential met a form 0.51 eV below its own lowest, in which a ligand was no longer bonded to the reacting atom, and which DFT didn't calculate. That form was passed over, so the state may be metastable.", "With 2 Me₂amd, the Zn atom has moved 4.1 Å from its site, and is already partly removed."], "states": {"about": "All of these are r²SCAN+rVV10's, unless a key names another method. An atom's number is its place in the cell, and a bonded neighbour is any atom within about 1.3 times the sum of the covalent radii. A slab's gap and edges are those of the whole thin slab at its k-points, surface states and underside included, so they aren't the material's own. Where a molecule has no bound empty level, its LUMO is a state of its box. The dipole is the whole cell's, and is positive where its positive end is on top. Numbers differ from state to state. Positions are those of the reacting atom, its ligands and their bonded neighbours, or of the atoms around a vacancy, with the vacuum along +z.", "each": [{"state": "the starting surface", "formula": "Zn₆₄O₆₄", "bonded_neighbours_Å": {"Zn115": "O123 1.84, O107 1.91, O110 1.91"}, "bonds_that_tie_it_to_the_surface_Å": {"Zn115": [1.84, 1.91, 1.91]}, "bader_charges_e": {"Zn115": 1.25}, "gap_eV": {"r²SCAN+rVV10": 1.26, "HSE06-D3(BJ)": 2.55}, "band_edges_from_the_vacuum_eV": {"r²SCAN+rVV10": {"highest_filled": -5.91, "lowest_empty": -4.65}, "HSE06-D3(BJ)": {"highest_filled": -6.72, "lowest_empty": -4.17}}, "dipole_e_Å": -0.02, "positions_Å": "O107 -3.77 9.94 14.35; O110 -5.47 7.20 14.35; Zn115 -3.92 8.13 14.97; O123 -2.39 7.18 15.32"}, {"state": "the surface with 1 Me₂amd on its Zn atom and 1 H on its O atoms", "formula": "Zn₆₄C₄H₁₀N₂O₆₄", "other_starts_relaxed_by_dft_lie_higher_by_eV": [0.3, 0.45], "bonded_neighbours_Å": {"Zn115": "O110 1.93, O107 1.97, O123 2.08, N129 1.94", "H144": "O123 0.96"}, "bonds_that_tie_it_to_the_surface_Å": {"Zn115": [1.93, 1.97, 2.08]}, "ligands'_bonds_to_metal_atoms_Å": ["Me₂amd: N129–Zn115 1.94, N133–Zn118 1.97"], "rise_from_its_starting_place_Å": 0.38, "bader_charges_e": {"Zn115": 1.28, "N129": -1.27, "N133": -1.28, "sum over the ligands": -0.53}, "gap_eV": {"r²SCAN+rVV10": 1.05, "HSE06-D3(BJ)": 2.02}, "dipole_e_Å": 0.54}, {"state": "the surface with 2 Me₂amd on its Zn atom and 2 H on its O atoms", "formula": "Zn₆₄C₈H₂₀N₄O₆₄", "other_starts_relaxed_by_dft_lie_higher_by_eV": [0.23, 0.36, 0.36, 0.44, 0.54], "bonded_neighbours_Å": {"Zn115": "N150 1.92, N134 2.06, O127 2.01, O128 2.06", "H129": "O110 0.98", "H145": "O123 0.96"}, "bonds_that_tie_it_to_the_surface_Å": {"Zn115": [2.01, 2.06]}, "ligands'_bonds_to_metal_atoms_Å": ["Me₂amd: N130–Zn120 2.01, N134–Zn115 2.06, N134–Zn119 2.16", "Me₂amd: N146–Zn118 2.00, N150–Zn115 1.92"], "rise_from_its_starting_place_Å": 1.68, "bader_charges_e": {"Zn115": 1.25, "N130": -1.29, "N134": -1.25, "N146": -1.26, "N150": -1.29, "sum over the ligands": -1.08}, "gap_eV": {"r²SCAN+rVV10": 1.32, "HSE06-D3(BJ)": 2.62}, "band_edges_from_the_vacuum_eV": {"r²SCAN+rVV10": {"highest_filled": -4.37, "lowest_empty": -3.05}, "HSE06-D3(BJ)": {"highest_filled": -5.22, "lowest_empty": -2.6}}, "dipole_e_Å": 1.14, "positions_Å": "O110 -5.40 7.27 14.31; Zn115 -7.61 8.38 16.64; Zn118 -5.78 5.56 15.42; Zn119 -10.06 8.28 15.17; Zn120 -8.53 10.98 15.32; O123 -2.12 7.03 15.41; O127 -8.38 7.26 15.16; O128 -6.96 9.82 15.32; H129 -4.77 7.96 14.62; N130 -9.29 11.03 17.18; C131 -9.55 12.36 17.72; C132 -9.88 9.98 17.69; C133 -10.95 10.10 18.74; N134 -9.56 8.74 17.22; C135 -10.12 7.58 17.93; H136 -10.57 12.69 17.48; H137 -9.37 12.41 18.80; H138 -8.88 13.07 17.23; H139 -11.08 11.12 19.08; H140 -10.74 9.46 19.60; H141 -11.89 9.76 18.30; H142 -11.21 7.57 17.93; H143 -9.78 6.67 17.42; H144 -9.78 7.52 18.97; H145 -2.80 7.52 15.89; N146 -6.17 5.81 17.37; C147 -6.01 4.49 17.98; C148 -5.65 6.85 18.02; C149 -4.65 6.64 19.14; N150 -6.03 8.07 17.70; C151 -5.32 9.24 18.20; H152 -5.00 4.08 17.84; H153 -6.26 4.49 19.04; H154 -6.70 3.80 17.49; H155 -5.17 6.56 20.10; H156 -3.96 7.47 19.20; H157 -4.08 5.72 18.99; H158 -5.76 10.13 17.74; H159 -5.39 9.35 19.29; H160 -4.26 9.23 17.93"}, {"state": "H(Me₂amd)", "formula": "C₄H₁₀N₂", "other_starts_relaxed_by_dft_lie_higher_by_eV": [0.05], "bonded_neighbours_Å": {"H1": "N2 1.00"}, "bader_charges_e": {"H1": 0.39, "N6": -1.24}}, {"state": "the surface without its Zn atom and with 2 H in its place", "formula": "Zn₆₃H₂O₆₄", "other_starts_relaxed_by_dft_lie_higher_by_eV": [0.09, 0.2], "bonded_neighbours_Å": {"H128": "O122 0.96", "H129": "O110 0.98", "O107": "Zn115 1.88, Zn104 1.93, Zn83 1.93", "O110": "H129 0.98, Zn117 1.96, Zn103 2.04, Zn86 2.06", "O122": "H128 0.96, Zn102 1.93, Zn99 1.94"}, "gap_eV": {"r²SCAN+rVV10": 1.29, "HSE06-D3(BJ)": 2.58}, "dipole_e_Å": 0.09, "positions_Å": "O107 -3.80 9.80 14.37; O110 -5.43 7.28 14.33; O122 -2.07 6.98 15.39; H128 -2.56 7.30 16.15; H129 -4.73 7.89 14.66"}, {"state": "Zn(Me₂amd)₂", "formula": "ZnC₈H₁₈N₄", "bonded_neighbours_Å": {"Zn1": "N6 2.02, N17 2.02, N21 2.02, N2 2.02, C19 2.42, C4 2.42"}, "bader_charges_e": {"Zn1": 1.22, "N2": -1.3, "N6": -1.3, "N17": -1.3, "N21": -1.3}, "homo_lumo_gap_eV": {"r²SCAN+rVV10": 4.28, "HSE06-D3(BJ)": 4.53}, "positions_Å": "Zn1 9.93 9.33 10.34; N2 8.19 8.30 10.17; C3 7.26 7.41 10.80; C4 8.04 8.75 8.93; C5 6.89 8.41 8.04; N6 9.03 9.55 8.54; C7 9.05 10.16 7.24; H8 6.26 7.85 10.92; H9 7.14 6.46 10.26; H10 7.62 7.17 11.80; H11 7.24 7.86 7.17; H12 6.42 9.33 7.66; H13 6.13 7.82 8.54; H14 9.98 10.72 7.13; H15 9.03 9.42 6.43; H16 8.22 10.86 7.07; N17 11.80 8.85 10.93; C18 12.92 7.96 10.80; C19 11.81 9.89 11.75; C20 12.99 10.21 12.62; N21 10.68 10.59 11.72; C22 10.46 11.75 12.54; H23 12.67 7.18 10.09; H24 13.19 7.47 11.75; H25 13.82 8.47 10.43; H26 12.85 11.13 13.18; H27 13.89 10.32 12.00; H28 13.18 9.39 13.31; H29 10.51 11.54 13.61; H30 11.16 12.57 12.33; H31 9.46 12.13 12.33"}, {"state": "H₂O", "formula": "H₂O", "bonded_neighbours_Å": {"H1": "O2 0.96"}, "bader_charges_e": {"H1": 0.57, "O2": -1.14}}]}, "notes_on_the_results": {"doubts": ["In the surface with 2 Me₂amd on its Zn atom and 2 H on its O atoms the ligands come within 2.4 Å of their periodic images, so its energy is that of a crowded layer."]}, "run_times": ["r²SCAN+rVV10 relaxation in our DFT code, with the learned potential PET-MAD choosing the steps, 16 runs (128 to 160 atoms): 30 to 149 s each on 16 vCPUs (AMD EPYC, Intel Xeon).", "r²SCAN+rVV10 single point in our DFT code, with a search for lower electronic states, 16 runs (128 to 160 atoms): 63 to 146 s each on 16 vCPUs (AMD EPYC, Intel Xeon).", "search for low forms with the learned potential PET-MAD and D3(BJ), 6 runs (129 to 160 atoms): 1,122 to 5,372 s each on 16 vCPUs (AMD EPYC).", "search for low forms with the learned potential PET-MAD and D3(BJ), 3 runs (128 to 129 atoms): 1,437 to 2,413 s each on 32 vCPUs (AMD EPYC).", "rev-vdW-DF2 single point in our DFT code, with a search for lower electronic states, 5 runs (128 to 160 atoms): 40 to 92 s each on 16 vCPUs (AMD EPYC).", "RPBE single point in our DFT code, with a search for lower electronic states, 5 runs (128 to 160 atoms): 31 to 70 s each on 16 vCPUs (AMD EPYC).", "HSE06-D3(BJ) single point in our DFT code, with a search for lower electronic states, 3 runs (128 to 144 atoms): 13 to 22 s each on one H200.", "ωB97M-V single point in our DFT code, with a search for lower electronic states (128 atoms): 30 s on one H100.", "HSE06-D3(BJ) single point in our DFT code, with a search for lower electronic states (160 atoms): 629 s on 16 vCPUs (Intel Xeon).", "ωB97M-V single point in our DFT code, with a search for lower electronic states (160 atoms): 2,715 s on 16 vCPUs (Intel Xeon).", "search for a molecule's low forms with the learned potential OrbMol-v2, 3 runs (3 to 31 atoms): 8 to 80 s each on 8 vCPUs (AMD EPYC, Intel Xeon).", "r²SCAN+rVV10 relaxation of a molecule in our DFT code, with the learned potential OrbMol-v2 choosing the steps, 4 runs (3 to 31 atoms): 14 to 89 s each on 16 vCPUs (AMD EPYC).", "r²SCAN+rVV10 single point of a molecule in our DFT code, with a search for lower electronic states, 3 runs (3 to 16 atoms): 32 to 47 s each on 8 vCPUs (AMD EPYC).", "rev-vdW-DF2 single point of a molecule in our DFT code, with a search for lower electronic states, 2 runs (3 to 16 atoms): 18 to 47 s each on 8 vCPUs (AMD EPYC).", "RPBE single point of a molecule in our DFT code, with a search for lower electronic states, 2 runs (3 to 16 atoms): 11 to 29 s each on 8 vCPUs (AMD EPYC).", "HSE06-D3(BJ) single point of a molecule in our DFT code, with a search for lower electronic states (16 atoms): 27 s on 16 vCPUs (AMD EPYC).", "ωB97M-V single point of a molecule in our DFT code, with a search for lower electronic states (16 atoms): 129 s on 16 vCPUs (AMD EPYC).", "HSE06-D3(BJ) single point in our DFT code, with a search for lower electronic states (129 atoms): 26 s on one H100.", "ωB97M-V single point in our DFT code, with a search for lower electronic states, 2 runs (129 atoms): 30 to 35 s each on one H200.", "r²SCAN+rVV10 single point of a molecule in our DFT code, with a search for lower electronic states (31 atoms): 50 s on 16 vCPUs (AMD EPYC).", "rev-vdW-DF2 single point of a molecule in our DFT code, with a search for lower electronic states (31 atoms): 47 s on 16 vCPUs (AMD EPYC).", "RPBE single point of a molecule in our DFT code, with a search for lower electronic states (31 atoms): 29 s on 16 vCPUs (Intel Xeon).", "HSE06-D3(BJ) single point of a molecule in our DFT code, with a search for lower electronic states (31 atoms): 15 s on one H200.", "ωB97M-V single point of a molecule in our DFT code, with a search for lower electronic states (31 atoms): 34 s on one H200.", "HSE06-D3(BJ) single point of a molecule in our DFT code, with a search for lower electronic states (3 atoms): 20 s on 8 vCPUs (AMD EPYC).", "ωB97M-V single point of a molecule in our DFT code, with a search for lower electronic states (3 atoms): 66 s on 8 vCPUs (AMD EPYC).", "r²SCAN+rVV10 single point of the bulk crystal in our DFT code, with a search for lower electronic states (4 atoms): 4 s on 16 vCPUs (AMD EPYC).", "rev-vdW-DF2 single point of the bulk crystal in our DFT code, with a search for lower electronic states (4 atoms): 4 s on 16 vCPUs (AMD EPYC).", "RPBE single point of the bulk crystal in our DFT code, with a search for lower electronic states (4 atoms): 4 s on 16 vCPUs (AMD EPYC).", "HSE06-D3(BJ) single point of the bulk crystal in our DFT code, with a search for lower electronic states (4 atoms): 14 s on one H200.", "ωB97M-V single point of the bulk crystal in our DFT code, with a search for lower electronic states (4 atoms): 14 s on one H100."]}